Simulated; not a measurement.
{"formula": "Sr3Ga2O6", "space_group": "I4/mmm", "property": "point defect", "of": {"defect": "interstitial Sr"}, "method": {"name": "HSE06 supercell at one k-point, with the atoms held where r²SCAN left them after a search in PBEsol, and corrected for its size", "program": "VASP 6.6.1, with our DFT code for the band gap and the permittivities, and pydefect 0.10.1 for the correction", "known_error": "This sort of defect wasn't checked systematically, but donors' levels deeper than 0.1 eV were 0.3 eV from measured ones on average, and anion vacancies' 0.5 eV."}, "notes": ["Charges from +2 to 0 were calculated, in a supercell of 99 atoms whose images lie 11.6 Å apart. There, at one mean-value k-point, away from Γ, VASP relaxed six defect structures with PBEsol, and then, with r²SCAN, the best at each charge that the defect held. A relaxation stops, often at its first step in the second functional, once it is predicted to gain under 4 meV more in the first or 8 meV in the second, and that gain is counted. One that runs out of steps may have up to 50 meV left. The size correction (after Kumagai and Oba) uses a static permittivity of 11.2 to 17.3 by axis.", "Only its likeliest places were calculated, so a lower one may have been missed. Only the nearest neighbours are listed, so longer bonds may be left out.", "The remaining notes are on the crystal's structure and ground state.", "The gap in r²SCAN is typically 20 to 30% too narrow, by our tests."], "caution": "Some of these results are doubtful; see the notes after them.", "structure": {"cell": {"a": 3.851, "c": 20.169}, "sites": [["Sr", "2a", 0, 0, 0], ["Sr", "4e", 0, 0, 0.1816], ["Ga", "4e", 0, 0, 0.3962], ["O", "4e", 0, 0, 0.3037], ["O", "8g", 0, 0.5, 0.0845]], "relaxed_in": "r²SCAN", "starting_structure": "a calculated one from the Open Quantum Materials Database"}, "values": {"host_band_gap_eV": 2.85, "stable_charges": [2, 1, 0], "further_charges_may_be_stable": true, "transition_levels": [{"charges": "+2/+1", "above_valence_band_eV": 2.76, "below_conduction_band_eV": 0.09, "kind": "shallow donor"}, {"charges": "+1/0", "above_valence_band_eV": 2.83, "below_conduction_band_eV": 0.02, "kind": "shallow donor"}]}, "ground_state": {"method": "r²SCAN", "program": "our DFT code", "energy_above_hull_meV_per_atom": 16, "magnetic_order": "none"}, "notes_on_the_results": {"notes": ["VASP then ran HSE06 on two of the defect's structures and on the perfect cell, with the atoms held. Those are the states that were stable in r²SCAN or might become so, and the hybrid hasn't tested any other charge. The valence-band top is the perfect cell's highest level, moved by r²SCAN's step from its k-point to the true top, and the gap of 2.8 eV is HSE06's by our DFT code.", "As the Fermi level rises through the gap, the defect's charge goes from +2 to +1, then 0. (+2/+1) is shallow: no deeper state of its electron was found, and a hydrogen-like model with a calculated band mass of 0.39 free-electron masses binds it by roughly 0.094 eV. (+1/0) is shallow: no deeper state of its electron was found, and a hydrogen-like model with a calculated band mass of 0.39 free-electron masses binds it by roughly 0.024 eV. No negative state was found to be stable in the gap.", "Counting from the valence-band top, the study from r²SCAN's energies, in the same gap, has (+2/+1) shallow, about 0.094 eV from the conduction-band bottom by a hydrogen-like model; (+1/0) shallow, about 0.024 eV from the conduction-band bottom by a hydrogen-like model.", "At a charge of +2, it has 6 O at 2.37 to 2.75 Å and 4 Sr at 2.83 Å.", "In HSE06 some of the charge is in a band at a charge of +1, so that state is left out.", "No run was made at a negative charge, since the search stops where PBEsol shows no level of the defect's own for more electrons, so such a state isn't ruled out.", "These further numbers aren't settled. A state at a charge of +1 isn't counted, since some of the charge is in a band. If it is counted, then by HSE06's own states, at +2 and +1, (+2/+1) lies 0.07 eV below the conduction-band bottom. The energy of so spread an electron depends on the cell. At its one k-point, the perfect crystal's lowest empty level lies 0.38 eV above the conduction-band bottom, and the electron gains up to 0.10 eV by exchange with itself.", "A shallow level's depth isn't the hybrid's own, since the model takes its mass and permittivity from the study in r²SCAN. HSE06 often makes so wide a gap too narrow, by a few tenths of an eV or, in the widest, by over 2 eV, so levels may lie further from one edge or both than is given, and one just inside the true gap may be missed."]}, "run_times": {"this_property": ["Our DFT code, r²SCAN single point (11 atoms, 72 k-points): 7 s on 4 vCPUs (AMD EPYC).", "Our DFT code, HSE06 single point with band energies (11 atoms, 72 k-points, bands at 1 k-point): 27 s on 16 vCPUs (AMD EPYC).", "Our DFT code, r²SCAN single point with band energies (11 atoms, 144 k-points, bands at 4 k-points): 6 s on 4 vCPUs (AMD EPYC).", "Our DFT code, r²SCAN DFPT Γ-point phonons, permittivity and Born charges with their ground state (11 atoms, 100 k-points, further k-points of its own for the field's response): 22 s on 16 vCPUs (AMD EPYC).", "pydefect, finite-size charge corrections, 7 runs: 2 to 4 s each on 4 vCPUs, summing to 18 s.", "Its runs, timed or not, include those on the perfect crystal, and the semilocal search for the defect's structures."]}}